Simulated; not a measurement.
{"property": "adsorption energy", "adsorbate": "Br2", "adsorbate_name": "bromine", "adsorbate_formula": "Br2", "surface": "a free monolayer of MoS₂", "series": ["Adsorption of the halogens on a free monolayer of MoS₂, changing the halogen"], "definition": "The energy of the slab with one adsorbate, less those of the relaxed clean slab and the free adsorbate, so that a negative one means binding. It has no zero-point, thermal or spin–orbit term.", "method": "Plane-wave PAW DFT, with a dipole correction and Gaussian smearing of 0.01 eV, extrapolated to none. r²SCAN+rVV10 relaxed the slabs at a cutoff of 570 eV with a shifted 2×2 mesh. rev-vdW-DF2, RPBE-D3, HSE06-D3 and ωB97M-V are self-consistent single points on those structures, at 510 eV (570 for ωB97M-V). D3 is the dftd3 library's, with zero damping for RPBE and Becke–Johnson damping for HSE06. The free adsorbate is in a box, at Γ. The DFT code's cutoffs are the middle of a smooth edge, and its single points have its search for lower electronic states. The slab's runs have no spin, and that with the adsorbate was tested for a magnetic state.", "slab": "The sheet has the bulk crystal's lattice, and one atom is held so that it can't drift. Its cell has 32 S and 16 Mo, and one adsorbate on one side, which is 0.72 per nm².", "search": "The learned potential PET-MAD with D3 proposed poses from 80 starts and 24 further moves. DFT took a few steps in 7 trials, and went on to relax 3. The search was for the whole molecule, and didn't look for its reactions, whose products may lie much lower. Starts were put in contact, so a barrier may lie between the gas and a structure here.", "known_errors": "Against 9 measured energies of hydrocarbons, N₂ and CO on graphite or graphene, r²SCAN+rVV10 passed our check. It missed them by 0.01 eV on average (3% of their mean), and changes between like cases by 0.02 eV (7%). The other methods' errors in the energies were 6% in rev-vdW-DF2 and 6% in RPBE-D3. None of those adsorbates had Br, so this case counts as unchecked. In 76 adsorptions of molecules on silicon and, less often, its oxide and nitride, mostly weak ones, the mean differences from our values corrected to CCSD(T) were 8% (0.05 eV) for r²SCAN+rVV10, 10% for rev-vdW-DF2, 12% for ωB97M-V, 15% for RPBE-D3 and 17% for HSE06-D3. In 70 random cases, two searches that were at least as thorough as this one differed by over 0.05 eV in five (by up to 1.2 eV, or about 50%), and in a sixth only one of them found a minimum with the molecule whole. So a lower structure is missed in a few per cent or more. In 25 cases, 1.3 to 2 times the area moved the energy by 0.02 eV on average (1%), and 0.19 at most. In 27 cases on nine crystalline faces, a slab half as thick again moved it by 0.01 eV on average (1%) and 0.08 at most, but on rutile TiO₂(110) the thickness moved it by up to 0.3 eV (12%).", "adsorption_energy_eV": {"r²SCAN+rVV10": -0.37, "rev-vdW-DF2": -0.38, "RPBE-D3": -0.36, "HSE06-D3": -0.46, "ωB97M-V": -0.2}, "agreement": "The 5 functionals agree on the sign. They span 0.26 eV, or 70% of r²SCAN+rVV10's value.", "in_r²SCAN+rVV10": {"geometry": {"about": "A bond here is a distance within 0.4 Å of the sum of two covalent radii, or 0.3 Å with H, and a partial one within about 0.7 Å.", "binding": "Its Br is near enough to the surface's S for a long or partial bond.", "bonds_to_the_surface": {"adsorbate Br to surface S (which had bonds to 3 Mo)": {"ang": [2.75], "bond_index_ICOBI": [0.16]}}, "height_of_its_lowest_Br_over_the_outermost_S_ang": 2.72, "its_most_changed_bonds_free_and_adsorbed_ang": {"Br–Br": [[2.287, 2.351]]}, "largest_move_in_the_slab_but_for_H_ang": {"S": 0.03}, "shortest_distance_to_its_periodic_images_ang": 12.69}, "parts_of_the_energy_eV": {"straining_the_slab": 0.01, "straining_the_adsorbate": 0.03, "joining_the_two_in_those_shapes": -0.41}, "rVV10's_term_within_the_whole_eV": -0.16, "bader_charges_e": {"net_on_the_adsorbate's_atoms": -0.11, "at_its_closest_bonds_before_and_after": {"adsorbate Br": [0.0, 0.0], "surface S (which had bonds to 3 Mo)": [-0.66, -0.65]}}, "dipole_of_the_free_adsorbate_debye": 0.0, "shift_of_the_vacuum_level_on_adsorption_eV": 0.44, "vibrations": {"about": "Harmonic and unscaled. The slab is fixed. Modes against the surface are rough, and those under 100 cm⁻¹ aren't listed.", "free_per_cm": [325], "adsorbed_per_cm": [263], "change_of_zero_point_energy_on_adsorption_eV": 0.01}, "other_relaxed_structures": [{"binding": "No atom of it is within bonding distance of the surface, and it has no ordinary hydrogen bond.", "energy_from_the_same_zero_eV": -0.27}], "structure": {"about": "In Å, from the slab's nearest atom, with z along the outward normal.", "cell_ang": [[12.693, 0.0, 0.0], [-6.346, 10.992, 0.0], [0.0, 0.0, 20.0]], "adsorbate": ["Br 0.01 -0.05 5.10", "Br 0.00 -0.03 2.75"], "nearest_atoms_of_the_slab": ["S 0.00 0.00 0.00", "S 1.59 -2.75 0.03", "S -1.59 -2.75 0.03", "S 3.17 0.00 0.03", "S -3.17 0.00 0.03", "S 1.59 2.75 0.04", "S -1.59 2.75 0.03", "Mo 0.00 -1.84 -1.53", "Mo 1.59 0.92 -1.53", "Mo -1.59 0.92 -1.53"]}}, "orbital_levels_from_the_vacuum_eV": {"about": "A thin slab's edges differ from a thick crystal's, and may be those of either face. An empty level within 1.2 eV of the vacuum is left out.", "r²SCAN+rVV10": {"clean_slab_over_the_whole_zone": {"highest_filled": -6.16, "lowest_empty": -4.4}, "free_adsorbate": {"highest_filled": -7.11, "lowest_empty": -4.46}, "clean_slab_on_the_mesh": {"highest_filled": -6.19, "lowest_empty": -4.34}, "with_the_adsorbate_on_the_mesh": {"highest_filled": -6.62, "lowest_empty": -4.78, "shares_of_those_on_the_adsorbate": [0.01, 0.0]}}, "HSE06": {"clean_slab_over_the_whole_zone": {"highest_filled": -6.38, "lowest_empty": -4.23}, "free_adsorbate": {"highest_filled": -7.71, "lowest_empty": -4.01}, "clean_slab_on_the_mesh": {"highest_filled": -6.44, "lowest_empty": -4.16}, "with_the_adsorbate_on_the_mesh": {"highest_filled": -6.86, "lowest_empty": -4.58, "shares_of_those_on_the_adsorbate": [0.0, 0.0]}}}, "runs_below": "They are those on the slab with its adsorbate, and any that ran out of memory. The references' had like inputs, and are left out with their warnings. The first steps were stopped after six on purpose, which the DFT code can call a failure.", "run_times": ["search for poses with the learned potential PET-MAD-S 1.6.0 and D3 (50 atoms): 212 s on 16 vCPUs (AMD EPYC).", "r²SCAN+rVV10 first steps from several poses in the DFT code, 2 runs (50 atoms): 173 to 227 s each on 8 vCPUs (AMD EPYC).", "r²SCAN+rVV10 relaxation, 2 runs (50 atoms): 29 to 200 s each on 8 vCPUs (AMD EPYC, Intel Xeon).", "r²SCAN+rVV10 forces at displaced structures, for vibrations, in the DFT code (50 atoms): 284 s on 8 vCPUs (AMD EPYC).", "r²SCAN+rVV10 single point, 2 runs (50 atoms): 325 to 505 s each on 8 vCPUs (AMD EPYC, Intel Xeon).", "rev-vdW-DF2 and RPBE single points (50 atoms): 103 s on 8 vCPUs (Intel Xeon).", "HSE06 single point (50 atoms): 707 s on 8 vCPUs (AMD EPYC).", "ωB97M-V single point (50 atoms): 2,139 s on 8 vCPUs (AMD EPYC)."]}